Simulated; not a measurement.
{"formula": "Ca2Zn3Ga4Al", "space_group": "P-4m2", "property": "plasma frequency and Fermi velocity", "method": {"name": "r²SCAN", "program": "The DFT code and BoltzTraP2 26.3.1", "known_error": "In our tests on 28 metals, its plasma frequencies missed the measured ones by 13% in the median and were mostly too high, most of all in the magnets Fe and FeSn, at 1.7 and 2.6 times the measured."}, "notes": ["BoltzTraP2 interpolated the bands from 276 irreducible k-points. The sums over the Fermi surface are at 300 K, without spin–orbit coupling. The plasma frequency is Drude's, unscreened. All electrons are taken to have one mean free path λ, which isn't calculated. Correlations that make electrons heavier are left out."], "structure": {"cell": {"a": 4.114, "c": 11.142}, "sites": [["Ca", "2g", 0, 0.5, 0.2524], ["Zn", "1a", 0, 0, 0], ["Zn", "2g", 0, 0.5, 0.639], ["Ga", "1c", 0.5, 0.5, 0.5], ["Ga", "1d", 0, 0, 0.5], ["Ga", "2g", 0, 0.5, 0.8592], ["Al", "1b", 0.5, 0.5, 0]], "relaxed_in": "r²SCAN", "starting_structure": "a calculated one from the Alexandria database"}, "values": {"plasma_frequency_eV": 5.28, "rms_fermi_velocity_1e5_m_per_s": 8.42, "resistivity_times_mean_free_path_1e-16_ohm_m2": 16.5, "lowest_plasma_frequency_eV": 3.27, "highest_plasma_frequency_eV": 6.04, "resistivity_times_mean_free_path_along_best_axis_1e-16_ohm_m2": 13.3, "resistivity_times_mean_free_path_along_worst_axis_1e-16_ohm_m2": 31.9}, "ground_state": {"method": "r²SCAN", "program": "dft", "energy_above_hull_meV_per_atom": 8, "magnetic_order": "none"}, "notes_on_the_results": {"notes": ["The plasma frequency is 6.04 eV in the ab plane and 3.27 along c, with a root mean square of 5.28. On their own k-mesh, these sums have 0.28 states per eV and atom at the Fermi level.", "The resistivity times λ is 13.3 × 10⁻¹⁶ Ω m² in the ab plane and 31.9 along c, with a harmonic mean of 16.5."]}, "run_times": {"this_property": ["r²SCAN single point with band energies (10 atoms, 256 k-points, bands at 50 k-points): 28 s on 4 vCPUs (AMD EPYC).", "r²SCAN single point with band energies, 4 runs (10 atoms, 256 k-points): from 16 s (bands at 276 k-points) to 23 s (bands at 320 k-points) on 16 vCPUs (AMD EPYC), summing to 78 s.", "BoltzTraP2, band interpolation and Boltzmann transport, 3 runs (10 atoms, 6 bands): from 11 s (115 irreducible k-points) to 12 s (50 irreducible k-points) on 4 vCPUs (AMD EPYC), summing to 34 s.", "Together these used 25 vCPU-minutes."]}}